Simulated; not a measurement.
{"film": "amorphous InGaZnO₄ of low density (5.53 g/cm³)", "defect": "one added H", "method": "Plane-wave PAW DFT in VASP 6.6.1, with the potentials In_d, Ga_d_GW, Zn, O and H, at 450 eV, in a periodic amorphous cell of about 72 metal atoms, made self-consistent at the one k-point (¼, ¼, ¼). Each run begins with a rough one in PBEsol, which in a charged cell gives a BRMIX warning, as it starts from neutral atoms. Every run is a single point at a structure that r²SCAN relaxed in our DFT code, in a cell that a learned potential had quenched. A defect's structure is a minimum from a search about one site. It needn't be the lowest there, nor its charge the stable one. The cell has one defect for about 100 O, and a uniform background cancels any charge. Its O are matched to the perfect film's by the least movement, which also names any vacant site, and a distance from the defect is from the nearest of that site and its H. r²SCAN and LAK are meta-GGAs, and HSE06 is a screened hybrid. A shift is a core electron's binding energy, as XPS sees it, less its element's mean in the perfect cell. An initial-state shift has no hole, and is that of the depth of r²SCAN's 1s level, for the metals too. A shift with the hole comes from the cost in total energy of taking an electron from one atom's O 1s, In 3d, Ga 2p or Zn 2p shell and out of the cell, while the valence electrons relax, without spin, and the atoms and the other core electrons are held. That cost less the 1s level's depth is set against its mean over eight O, or two atoms of that metal, drawn at random from the perfect cell, and the difference is added to the initial-state shift. A defect's cell is aligned with the perfect one on the levels of the half of the atoms that lie furthest from the defect. The atoms described are any hydroxyl's O, the nearest metal to any H on metal and, where electrons are trapped, the nearby metal or pair of metals whose spheres gain most s electrons in r²SCAN. Beside an H, those must also match the metals that hold the electrons in our DFT code. If that leaves no O or no metal, the most changed one is added, which is that within 4 Å whose 1s level the defect moves most, up or down. In, Ga and Zn count as bonded to O within 2.65, 2.35 and 2.5 Å, and to H within 2.45, 2.2 and 2.25, and H to O within 1.3.", "film's_making": "The film is modelled by 8 cubic, periodic and stoichiometric cells of 168 atoms, with no surface and no hydrogen of their own. A learned potential cooled each from a melt, at 10 K/ps from 1,900 to 700 K, in a swollen box that it then released, which left it less dense, with wider voids. r²SCAN relaxed the cells to zero pressure, though a cube keeps a shear stress of about 1 GPa, and aged them: it put a vacancy (neutral, and +2) or a proton at each O, or a hydride beside each metal atom, relaxed, undid that and relaxed again, and kept any form that was over 0.04 eV lower with no O–O or metal–metal bond. A wider search can still find lower ones. A sputtered or ALD film isn't made so, and its structure may differ.", "known_errors": "An initial-state shift can have the wrong sign beside a defect: in our first 450 or so defects, r²SCAN's hole added 0.4 to 1.0 eV at a hydroxyl, and took 0.3 to 1.0 eV from a metal with trapped electrons, 0.2 ± 0.1 from a hydride's metal and 0.1 ± 0.2 from an O beside a vacancy. Beside a charged defect that was alone, with no free carriers, the shifts would be roughly 0.2 eV higher for each positive charge and lower for each negative one, which can be 100% of them, and that isn't added. The few drawn atoms leave the zero of the shifts with a hole unsure by about 0.04 eV, or 8% of a shift of 0.5 eV. In five defects' cells, a cutoff of 600 eV or four k-points moved r²SCAN's shifts by at most 0.01 eV, or 2% of their mean size. Between gases, such shifts were within about 5% of those of PySCF with all electrons, though each metal had only two or three gases. No larger cell was tried, and no second code has repeated a film.", "lab_check": "Against hydroxyls' measured O 1s shifts in eight crystalline hydroxides and oxyhydroxides, r²SCAN's were 14% (0.16 eV) off on average, mostly too small, which passes our bar of 25%. LAK's and HSE06's were 12% off. In amorphous InGaZnO₄, ZnGa₂O₄ and ZnAl₂O₄, seven separations of O 1s from a metal's line, less the same in that metal's own oxide, were 92% (0.23 eV) off in r²SCAN, which misses that bar, though the sources themselves scatter by 0.1 to 0.3 eV. The shifts of metal–metal bonds in GaSe and InSe had the right sign and were 33% too small, but are too few for a test. No shift at a vacancy or a hydride was checked.", "series": "XPS shifts: added H atoms in amorphous InGaZnO₄ of low density (5.53 g/cm³)", "cell": {"name": "cell 2, site 166", "atoms_with_no_defect": "In24 Ga24 Zn24 O96", "side_Å": 12.94, "film's_density_g/cm³": 5.53}, "charge": "+1", "hydrogen_is": "a hydroxyl", "atoms_within_4_Å_of_the_defect_or_described_below,_by_their_numbers_in_this_cell,_xyz_in_Å": "H 168: 0.00 0.00 0.00; O 121: 0.48 0.42 -0.75; O 165: -1.01 0.15 1.47; Ga 43: 0.53 2.25 -0.32; In 14: 0.96 -0.62 -2.60; In 20: -2.51 1.35 0.51; O 166: 1.25 2.36 1.38; O 145: -1.20 2.82 -0.38; O 77: 2.25 -1.88 -1.35; In 2: -0.18 1.65 2.77; In 11: -0.80 -1.40 2.86; Zn 65: 3.18 -0.82 0.06; O 162: 1.18 -2.07 2.32; O 107: -2.18 -2.46 -0.71; O 113: -3.11 0.39 -1.32; O 104: 2.98 -0.07 1.83; O 122: -1.01 -1.11 -3.31; O 83: 3.51 1.16 -0.78; O 132: 1.52 1.27 -3.25; Zn 62: 1.22 -3.57 -0.62; O 126: 1.55 3.41 -1.31; O 91: 0.61 0.05 3.93; Ga 27: -3.62 -1.36 -1.01", "atoms": [{"line": "O 1s of atom 121", "is": "a hydroxyl's O", "neighbours_(and_how_many_O_each_metal_has)": "Ga at 1.88 Å (4 O), In at 2.18 Å (5 O); H at 0.988 Å", "from_the_defect_Å": 0.99, "in_the_perfect_film": "Ga at 1.82 Å (4 O), Zn at 1.99 Å (4 O), In at 2.10 Å (5 O)", "moved_from_there_Å": 0.23, "initial-state_shift_in_r²SCAN_eV": 0.67, "of_which_the_change_from_the_perfect_film_eV": 1.21, "shift_with_the_hole_eV": {"r²SCAN": 1.34, "LAK": 1.47, "HSE06": 1.37}}, {"line": "Ga 2p of atom 43", "is": "the most changed metal within 4 Å", "neighbours": "O at 1.83, 1.84, 1.85 and 1.88 Å; nearest metal Ga at 3.06 Å", "from_the_defect_Å": 2.33, "in_the_perfect_film": "O at 1.82, 1.84, 1.87 and 1.87 Å; nearest metal Ga at 3.10 Å", "moved_from_there_Å": 0.12, "initial-state_shift_in_r²SCAN_eV": 0.17, "of_which_the_change_from_the_perfect_film_eV": 0.43, "shift_with_the_hole_eV": {"r²SCAN": 0.24, "LAK": 0.24, "HSE06": 0.24}}], "other_atoms_within_4_Å": {"columns": "the atom (and its neighbours), its distance from the defect in Å, its initial-state shift in r²SCAN, and the change in that from the perfect film, in eV", "rows": ["O 165 (In3) 1.79 -0.06 0.34", "In 14 (5 O) 2.84 0.28 0.29", "In 20 (6 O) 2.90 -0.13 0.11", "O 166 (In3Ga) 3.01 0.24 0.24", "O 145 (In2Ga) 3.09 -0.08 0.15", "O 77 (InGaZn2) 3.22 0.78 0.29", "In 2 (5 O) 3.23 -0.08 0.17", "In 11 (6 O, was 5 O) 3.28 0.01 0.07", "Zn 65 (4 O) 3.29 0.18 0.23", "O 162 (InGa2) 3.32 -0.11 -0.11", "O 107 (InGaZn) 3.37 -0.15 0.06", "O 113 (In2GaZn) 3.40 0.05 0.06", "O 104 (InGaZn) 3.50 -0.32 0.11", "O 122 (In3Ga) 3.64 -0.02 0.04", "O 83 (In2Zn2) 3.78 -0.21 0.14", "O 132 (In2Ga) 3.81 -0.09 0.20", "Zn 62 (4 O) 3.82 0.78 0.24", "O 126 (In2Ga2) 3.97 0.56 0.20", "O 91 (In2GaZn) 3.98 0.43 0.10", "Ga 27 (4 O) 4.00 0.06 0.11"]}, "initial-state_shifts_in_r²SCAN_of_the_cell's_95_O_other_than_a_hydroxyl's": {"mean_change_from_the_perfect_film_of_the_13_within_4_Å_eV": 0.14, "greatest_eV": {"here": 0.78, "at_the_same_sites_in_the_perfect_film": 0.8}, "number_over_+0.8_eV": {"here": 0, "at_the_same_sites_in_the_perfect_film": 1}}, "rough_addition_to_the_shifts_beside_the_defect_if_it_were_alone,_with_no_background_or_free_carriers,_as_a_point_charge_in_the_film's_calculated_static_permittivity_eV": 0.24, "mean_seconds_for_one_hole_on_16_vCPUs,_with_the_last_two_starting_from_r²SCAN's_orbitals": {"the start in PBEsol": 312, "r²SCAN": 510, "LAK": 500, "HSE06": 3152}, "run_times": ["r²SCAN ground state, with core levels and field gradients, in VASP, 2 runs (168 to 169 atoms): 992 to 1,280 s each on 16 vCPUs (AMD EPYC, Intel Xeon).", "single points with a core hole in r²SCAN, then LAK, then HSE06, in VASP, 2 runs (169 atoms): 3,108 to 5,845 s each on 16 vCPUs (Intel Xeon).", "LAK ground state, with core levels and field gradients, in VASP (169 atoms): 822 s on 16 vCPUs (Intel Xeon).", "HSE06 ground state, with core levels and field gradients, in VASP (169 atoms): 4,287 s on 16 vCPUs (AMD EPYC)."]}